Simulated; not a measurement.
{"formula": "SrBiMn2O6", "space_group": "I4mm", "property": "band gap", "method": {"name": "HSE06, without phonons or spin–orbit coupling", "program": "dft", "known_error": "In our tests HSE06 and r²SCAN disagreed on which magnets are half-metals, as on Co₂MnSi and Co₂FeSi, and we have no test of one spin's gap against measurement."}, "notes": ["HSE06 exaggerates a metal's splitting of the spins, and can make a half-metal of one that really has no such gap, or no moments.", "The calculation keeps the crystal's symmetry, so it could miss a gap that needs orbitals or charges to order, or atoms to pair.", "The remaining notes are on the crystal's structure and ground state.", "r²SCAN+U can choose the wrong magnetic order, or give one to a crystal that really has none."], "caution": "The crystal's structure or ground state is in some doubt; see the notes after the results.", "structure": {"cell": {"a": 5.478, "c": 7.802}, "sites": [["Sr", "2a", 0, 0, 0], ["Bi", "2a", 0, 0, 0.4554], ["Mn", "4b", 0, 0.5, 0.2566], ["O", "4b", 0, 0.5, 0.0129], ["O", "8c", 0.238, 0.238, 0.2738]], "relaxed_in": "r²SCAN+U (U = 1.7 eV on Mn)", "starting_structure": "a calculated one from the Materials Project"}, "values": {"band_gap_eV": 0.0, "gap_of_one_spin_eV": 4.06, "sizes_of_the_largest_moments_within_atomic_spheres_μB": {"Mn": 3.11}}, "ground_state": {"method": "r²SCAN+U", "program": "dft", "energy_above_hull_meV_per_atom": 18, "band_gap_eV": 0.0, "band_gap_with_spin_orbit_eV": 0.0, "magnetic_order": "ferromagnetic"}, "notes_on_the_results": {"notes": ["It is a half-metal in HSE06: the minority spin has a gap of 4.06 eV, with the Fermi level about 1.8 eV above the gap's lower edge.", "In r²SCAN+U it is a half-metal too.", "The remaining notes are on the crystal's structure and ground state.", "Another structure of this formula, one from the Materials Project in space group Cm, lies 7 meV per atom below the crystal.", "The crystal comes out as a metal with its U, which suits insulators: a U favours moments, and an order of charges or orbitals that would open a gap can be missed."]}, "run_times": {"this_property": ["HSE06 single point with band energies, 2 runs (10 atoms, 5×5×5 k-mesh, bands at 5 k-points, spin-polarised): 51 to 66 s each on 16 vCPUs (AMD EPYC).", "PBEsol+U single point, 6 runs (10 atoms, 3×3×3 k-mesh, spin-polarised): 6 to 8 s each on 4 vCPUs (AMD EPYC), summing to 42 s.", "PBEsol+U search for the lowest filling of the orbitals (10 atoms, 3×3×3 k-mesh, spin-polarised, light settings): 5 s on 4 vCPUs (AMD EPYC).", "Together these used 34 vCPU-minutes."]}}